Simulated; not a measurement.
{"formula": "Cr2PdPt9", "space_group": "P4/mmm", "property": "relaxed structure and formation energy", "method": {"name": "r²SCAN", "program": "dft", "known_error": "On magnetic metals in our tests, it missed measured formation enthalpies by 0.08 eV per atom and volumes by 2% on average. Its competing phases and elements may have used any of our builds. Put on one zero, their energies agreed within 0.13 meV per atom in nine of ten, but about one magnetic run in fifty ended in another state."}, "notes": ["A learned potential took the relaxation's first steps, and DFT finished it. No distortion of lower symmetry was looked for, except any that an order of spins or orbitals brings, so the crystal may be unstable against one.", "The values with spin–orbit coupling rest on a further run, with no atom moved and the spins started along c. All the others leave it out.", "The hull is built from a list of measured and predicted phases of these elements, in the same method. Most of those were relaxed by a learned potential and then loosely by DFT, which in a few left the potential's cell as it was.", "In our tests the cohesive energies of 22 transition metals missed by 0.4 eV per atom on average, and a compound carries its elements' errors in proportion.", "The states at the Fermi level are averaged over about 0.1 eV.", "A label such as Pt1 counts that element's sites, in the structure's order.", "The formation energy is relative to antiferromagnetic bcc Cr, fcc Pd (ferromagnetic in r²SCAN, unlike the real metal; the moments lower that metal by about 10 meV per Pd atom) and fcc Pt.", "Our list of phases has no other structure of this formula, so none was compared.", "r²SCAN puts the magnetic metals Cr, Fe and Co too low in energy beside many of their compounds, so one that has been made can seem unstable, most of all where that element is among its competing phases. In our tests, the formation energies of CoSb, Co₂P, Zr₂Co, HfCo₂, FeGe, FeSi and Cr₃Si lay about 0.1 to 0.2 eV per atom above measured ones, but those of Pt's alloys with Cr or Fe (CrPt₃, FePt, FePt₃ and Fe₃Pt) lay about as far below.", "r²SCAN can give a metal moments that are too large, or that the real one lacks, and can choose the wrong order."], "structure": {"cell": {"a": 3.908, "c": 11.747}, "sites": [["Cr", "2g", 0, 0, 0.3321], ["Pd", "1a", 0, 0, 0], ["Pt", "1c", 0.5, 0.5, 0], ["Pt", "2e", 0, 0.5, 0.5], ["Pt", "2h", 0.5, 0.5, 0.3354], ["Pt", "4i", 0, 0.5, 0.1713]], "relaxed_in": "r²SCAN", "before_relaxation": {"source": "a calculated one from the Alexandria database", "space_group": "P4/mmm", "cell": {"a": 3.928, "c": 11.811}, "sites": [["Cr", "2g", 0, 0, 0.3328], ["Pd", "1a", 0, 0, 0], ["Pt", "1c", 0.5, 0.5, 0], ["Pt", "2e", 0, 0.5, 0.5], ["Pt", "2h", 0.5, 0.5, 0.3362], ["Pt", "4i", 0, 0.5, 0.1728]]}}, "values": {"formation_energy_eV_per_atom": -0.243, "energy_above_hull_meV_per_atom": 3, "cohesive_energy_eV_per_atom": 5.43, "band_gap_eV": 0.0, "states_at_fermi_level_per_eV_per_atom": 1.3, "unenhanced_sommerfeld_coefficient_mJ_per_K2_per_mol_of_atoms": 3.05, "density_g_per_cm3": 18.2, "volume_Å3_per_atom": 14.95, "magnetic_order": "antiferromagnetic", "kind_of_order_is_decided_in_this_method": true, "net_moment_μB_per_formula_unit": 0.0, "formation_energy_with_spin_orbit_eV_per_atom": -0.234, "band_gap_with_spin_orbit_eV": 0.0, "states_at_fermi_level_with_spin_orbit_per_eV_per_atom": 1.24, "dimensions_of_bonding": 3, "is_polar": false, "nearest_neighbours_Å": {"Cr–Pt": 2.72, "Pt–Pt": 2.75, "Pd–Pt": 2.76}, "neighbours": {"Cr": "12 Pt (4 at 2.72, 4 at 2.76 and 4 at 2.78 Å) [cuboctahedron]", "Pd": "12 Pt (4 at 2.76 and 8 at 2.80 Å) [cuboctahedron]", "Pt1": "4 Pd at 2.76 Å and 8 Pt at 2.80 Å [cuboctahedron]", "Pt2": "8 Pt (4 at 2.75 and 4 at 2.76 Å) and 4 Cr at 2.78 Å [cuboctahedron]", "Pt3": "8 Pt at 2.75 Å and 4 Cr at 2.76 Å [cuboctahedron]", "Pt4": "2 Cr at 2.72 Å, 8 Pt (2 at 2.75, 4 at 2.76 and 2 at 2.80 Å) and 2 Pd at 2.80 Å [cuboctahedron]"}, "shortest_distances_of_other_pairs_Å": {"Cr–Pd": 3.9, "Cr–Cr": 3.91, "Pd–Pd": 3.91}, "lowest_mixture_of_other_formulas": [{"formula": "CrPdPt6", "space_group": "P4/mmm", "share_of_atoms": 0.667, "formation_energy_eV_per_atom": -0.202, "structure_is_from": "Alexandria"}, {"formula": "CrPt3", "space_group": "Pm-3m", "share_of_atoms": 0.333, "formation_energy_eV_per_atom": -0.334, "structure_is_from": "the Materials Project"}], "energy_above_that_mixture_meV_per_atom": 3}, "notes_on_the_results": {"notes": ["The relaxed crystal is itself among the listed phases, one from Alexandria."]}, "run_times": {"relaxation_and_ground_state": ["The learned potential PET-OMat, first guess at the structure, which DFT may not use (12 atoms): 10 s on 4 vCPUs (AMD EPYC).", "r²SCAN single point, 6 runs (12 atoms, spin-polarised): from 13 s (50 k-points) to 30 s (243 k-points, light settings) on 4 vCPUs (AMD EPYC), summing to 2.1 min.", "r²SCAN single point, 13 runs (spin-polarised): from 9 s (24 atoms, 100 k-points, light settings) to 32 s (24 atoms, 128 k-points, light settings) on 16 vCPUs (AMD EPYC), summing to 4.0 min.", "r²SCAN relaxation, 4 runs (spin-polarised): from 18 s (12 atoms, 200 k-points, 5 steps) to 36 s (12 atoms, 486 k-points, 4 steps) on 16 vCPUs (AMD EPYC), summing to 1.8 min.", "r²SCAN relaxation (24 atoms, 100 k-points, spin-polarised, 5 steps): 21 min on 16 vCPUs (AMD EPYC).", "r²SCAN single point, 2 runs (24 atoms, 243 k-points, spin-polarised): 16 to 18 min each on 16 vCPUs (AMD EPYC).", "r²SCAN single point with band energies (24 atoms, 243 k-points, bands at 65 k-points, spin-polarised): 60 s on 16 vCPUs (AMD EPYC).", "r²SCAN single point with density of states (24 atoms, 64 k-points, 512-point k-mesh for the density of states, spin-polarised): 33 s on 16 vCPUs (AMD EPYC).", "r²SCAN+SOC single point with density of states (24 atoms, 64 k-points, 512-point k-mesh for the density of states): 2.0 min on 16 vCPUs (AMD EPYC).", "Together these used 17 vCPU-hours."]}}